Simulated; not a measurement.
{"formula": "PrScO3", "space_group": "Pnma", "property": "each d shell's own U and V, and the gap and moments with them", "method": {"name": "linear response for U and V, starting from the crystal as relaxed in r²SCAN", "program": "dft", "settings": {"element": "Sc"}, "run_in": "PBEsol+U+V", "as_run": ["The DFT code calculated U and V by linear response in PBEsol, without spin and with no atom moved, and repeated that until they were self-consistent."], "by_quantity": ["band gap: PBEsol with its own U and V"], "in_general": "U, the repulsion within a d shell, and V, that with the ligands' p shells, come from their occupations' response to shifted levels, self-consistently in PBEsol, on the ground state's structure and magnetic order. A U belongs to its functional and orbitals, here the 2+ ions'. Gaps missed measured ones by 0.7 eV on average. A 3d oxide's valence top can be falsely O p, as in LiCoO₂. The DFT code calculates the states, their responses and each U and V. Our own scripts take means, gaps and orbitals' shares from its outputs, and the middle of any V that it gives only as a range.", "caveats": ["U and V are calculated, but the orbitals on which they act were chosen here partly for giving gaps nearer to some measured ones, perhaps including this crystal's.", "Our PAW files hold the 4f electrons of Pr in the core, as those of a trivalent ion, so its 4f moments and levels are left out unless a method treats that shell by name."]}, "notes": ["The DFT code calculated U and V by linear response in PBEsol, without spin and with no atom moved, and repeated that until they were self-consistent."], "structure": {"cell": {"a": 5.812, "b": 8.054, "c": 5.618}, "sites": [["Pr", "4c", 0.0536, 0.25, 0.4855], ["Sc", "4a", 0, 0, 0], ["O", "4c", 0.4638, 0.25, 0.603], ["O", "8d", 0.2023, 0.5548, 0.7017]], "relaxed_in": "r²SCAN", "starting_structure": "a measured one from the Crystallography Open Database"}, "values": {"mean_U_by_linear_response_in_eV": 4.58, "mean_V_to_the_ligands_by_linear_response_in_eV": 0.83, "band_gap_by_PBEsol+U+V_in_eV": 4.87, "largest_moment_of_an_atom_by_PBEsol+U+V_in_μB": 0, "d_share_of_the_valence-band_top_by_PBEsol+U+V_in_%": 1}, "notes_on_the_results": {"notes": ["U: Sc 4.58 eV. V: Sc–O 0.83 eV at 2.09 to 2.11 Å.", "Raising the d levels of one Sc atom drives electrons out of its shell at 0.180 per eV with the potential held, and at 0.102 once the other electrons have responded. U is roughly the difference of those two rates' reciprocals.", "Occupations of the natural d orbitals, out of 1: Sc, 1.14 electrons, 0.18 × 2, 0.07 × 3 of each spin.", "Band gap: U and V give 4.87 eV, the same U alone gives 4.83 eV, and plain PBEsol gives 4.29 eV.", "Within 0.3 eV of the k-mesh's band edges, the valence band is 93% O p, and the conduction band 20% Sc d, 4% O p and 76% other orbitals. Here d is counted on the 2+ ions' orbitals, and the other orbitals are all the rest, such as s bands and the other cations' empty shells."]}, "run_times": {"this_calculation": ["PBEsol+U+V self-consistent Hubbard parameters by DFPT with ground states and bands (20 atoms, 2×2×2 k-mesh, 2-point q-mesh): 3.0 min on 16 vCPUs (Intel Xeon)."]}}